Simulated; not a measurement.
{"formula": "HfZrO4", "space_group": "P-4m2", "property": "core-level shift in X-ray photoemission", "of": {"line": "O 1s", "reference": "IrO₂, in space group 136"}, "method": {"name": "r²SCAN without spin–orbit coupling, with a core electron taken out of one atom in a supercell of 48 atoms, and the valence electrons relaxed (ΔSCF). Our own script subtracts the reference crystal's result", "program": "VASP 6.6.1, with our DFT code and pydefect 0.10.1 for a charged supercell's images", "known_error": "In our tests on 16 lines of oxides with a gap, 11 shifts were 0.4 to 1.5 eV above the measured ones, by 1.1 on average, and the others, which were Ti's and those of the narrow-gap Bi₂O₂Se, were up to 0.8 below them."}, "notes": ["The hole leaves the supercell charged. The screening part includes a correction of +0.52 eV for its periodic images, with the electrons' permittivity of 4.5 to 5.1 that our DFT code gives in r²SCAN.", "Counted from the valence band's top, as the known error's measurements of such crystals are too, a shift tells as much of that top as of the atom's charge. Counted from the Fermi level, as most spectra are, the line would lie higher by up to that top's real distance from the conduction band. The top is r²SCAN's, whose error differs between kinds of state, so a small shift between two crystals with unlike tops may be the functional's.", "The sites of O are numbered as the structure lists them, and a value without a site is the mean over its atoms.", "A positive shift is a higher binding energy than the reference's. The initial-state part is from the level's depth in the ground state, and the screening part is positive where the hole is screened less well than in the reference. Satellites, vibrations and surfaces are left out.", "The level's depth is from the crystal's own cell, and the screening part from two runs of the supercell with the same settings, with the hole and without. There the hole's atom is a species of its own, and the others may have softer PAW files.", "The reference was calculated at its measured structure.", "The remaining notes are on the crystal's structure and ground state.", "The gap in r²SCAN is typically 20 to 30% too narrow, by our tests."], "values": {"binding_energy_from_the_valence_band_top_eV": 527.69, "binding_energy_shift_eV": -2.31, "initial_state_part_eV": -3.86, "screening_part_eV": 1.55, "binding_energy_from_the_valence_band_top_by_site_eV": {"O1": 527.71, "O2": 527.68}, "binding_energy_shift_by_site_eV": {"O1": -2.29, "O2": -2.32}, "initial_state_part_by_site_eV": {"O1": -3.88, "O2": -3.84}, "screening_part_by_site_eV": {"O1": 1.59, "O2": 1.52}, "counted_from": "the valence band's top", "reference_counted_from": "the Fermi level"}, "structure": {"cell": {"a": 3.589, "c": 5.215}, "sites": [["Hf", "1a", 0, 0, 0], ["Zr", "1c", 0.5, 0.5, 0.5], ["O", "2g", 0, 0.5, 0.1951], ["O", "2g", 0, 0.5, 0.6979]], "relaxed_in": "r²SCAN", "starting_structure": "an ordered model of a disordered alloy, made by putting other elements into a structure from the Materials Project or the Crystallography Open Database and relaxing it with the learned potential PET-OMat"}, "ground_state": {"method": "r²SCAN", "program": "our DFT code", "energy_above_hull_meV_per_atom": 38, "magnetic_order": "none"}, "run_times": {"this_property": ["Our DFT code, r²SCAN DFPT permittivity and Born charges with their ground state (6 atoms, 150 k-points, further k-points of its own for the field's response): 7 s on 4 vCPUs (AMD EPYC).", "pydefect, image-charge correction: 2 s on 4 vCPUs (Intel Xeon).", "Its runs, timed or not, include those on its reference."]}}